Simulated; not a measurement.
{"series": "Knocking Hf, kicked with all its shared ligands, off a rearranged form of amorphous HfO₂ with F, along the normal, after a modification (added HF)", "what_changes": "the coverage, and with it the site", "about": "These values are gathered from the members' own records, and the series may have further members that aren't given here. A pair of members is compared in the methods that have both. The methods disagree on it if two put it in opposite orders, each by more than any stated margin, and it's otherwise too close to tell if one is within that margin. Signs are counted likewise. A percentage is null where the mean size is within the margin. Agreement between methods doesn't show that they're right.", "quantities": [{"quantity": "the least kick that takes it off, in eV", "methods_and_checks": ["Molecular dynamics in r²SCAN in VASP, on few k-points, with each threshold found to within 3%. Where surfaces are compared, each has one site, chosen for its few bonds to the host, and beside a foreign atom if any is. It needn't be the easiest site. A group's atoms all get the same velocity, and the threshold for a recoil of just one of them could be quite different. A sample was searched again in other functionals. Three thresholds in r²SCAN were checked against electron-beam damage. A threshold's largest part is the energy to free an atom, which was checked by 24 elements' cohesive energies, without zero-point or spin–orbit terms. In r²SCAN those are a mean of 0.36 eV (6%) off, and the differences between elements 0.51 eV (25%), of which 94% have the right sign. The three thresholds meet the marks that were set beforehand, and those differences miss theirs, of 20%. Neither check has a surface of this sort, so it's unchecked."], "members": [{"member": "none: HfF₄ from atom 63, with 5 bonds to Hf and O", "note": "Its own record lists doubts.", "r²SCAN": 11.5}, {"member": "1 in the cell, or 0.8 per nm²: HfF₅ from atom 63, with 7 bonds to Hf and O", "note": "HfF₄ leaves. Its own record lists doubts.", "r²SCAN": 8.25}, {"member": "2 in the cell, or 1.7 per nm²: HfF₅ from atom 63, with 5 bonds to Hf and O", "note": "HfF₄ leaves. After a weaker kick it comes back while moving fast sideways, and might then bounce off. Its own record lists doubts.", "r²SCAN": 9.99}, {"member": "4 in the cell, or 3.3 per nm²: HfF₄(OH₂) from atom 63, with 4 bonds to F and Hf", "note": "Its own record lists doubts.", "r²SCAN": 10.1}, {"member": "6 in the cell, or 5.0 per nm²: HfF₄(OH₂) from atom 63, with 4 bonds to F and Hf", "note": "Its own record lists doubts.", "r²SCAN": 5.24}, {"member": "8 in the cell, or 6.7 per nm²: HfF₅ from atom 63, with 5 bonds to F and Hf", "note": "HfF₄ leaves. Its own record lists doubts.", "r²SCAN": 7.04}]}, {"quantity": "the frozen removal energy, in eV", "methods_and_checks": ["In VASP, on few k-points. The energy to take the kicked atoms far away with every atom frozen, theirs and the slab's, as single points on the r²SCAN structure. The slab and the free atoms are each neutral, and each the lowest that a few starting spins led to. The other methods start from r²SCAN's electronic states, and only rVV10 has long-range dispersion. Nothing relaxes, so it's more than a desorption energy. It can't be measured."], "members": [{"member": "none: HfF₄ from atom 63, with 5 bonds to Hf and O", "note": "Its own record lists doubts.", "r²SCAN": 12.96, "r²SCAN+rVV10": 13.37, "PBEsol": 12.18, "RPBE": 10.24, "HSE06": 12.74}, {"member": "1 in the cell, or 0.8 per nm²: HfF₅ from atom 63, with 7 bonds to Hf and O", "note": "Its own record lists doubts.", "r²SCAN": 15.38, "r²SCAN+rVV10": 15.85, "PBEsol": 14.56, "RPBE": 12.21, "HSE06": 15.24}, {"member": "2 in the cell, or 1.7 per nm²: HfF₅ from atom 63, with 5 bonds to Hf and O", "note": "Its own record lists doubts.", "r²SCAN": 14.17, "r²SCAN+rVV10": 14.66, "PBEsol": 13.46, "RPBE": 11.45, "HSE06": 14.1}, {"member": "4 in the cell, or 3.3 per nm²: HfF₄(OH₂) from atom 63, with 4 bonds to F and Hf", "note": "Its own record lists doubts.", "r²SCAN": 8.56, "r²SCAN+rVV10": 9.03, "PBEsol": 8.02, "RPBE": 6.28, "HSE06": 8.16}, {"member": "6 in the cell, or 5.0 per nm²: HfF₄(OH₂) from atom 63, with 4 bonds to F and Hf", "note": "Its own record lists doubts.", "r²SCAN": 7.18, "r²SCAN+rVV10": 7.68, "PBEsol": 6.66, "RPBE": 4.89, "HSE06": 6.7}, {"member": "8 in the cell, or 6.7 per nm²: HfF₅ from atom 63, with 5 bonds to F and Hf", "note": "Its own record lists doubts.", "r²SCAN": 12.71, "r²SCAN+rVV10": 13.19, "PBEsol": 11.95, "RPBE": 9.93, "HSE06": 12.62}], "agreement": {"margin": 0.1, "all methods": {"on_each_member's_sign": {"agree": 6, "disagree": 0}, "on_each_pair's_order": {"agree": 15, "disagree": 0}}, "r²SCAN+rVV10 against r²SCAN": {"on_each_member's_sign": {"agree": 6, "disagree": 0}, "on_each_pair's_order": {"agree": 15, "disagree": 0}, "mean_difference": 0.47, "mean_absolute_difference_as_percent_of_the_mean_size": 4.0, "mean_absolute_difference_in_changes_between_members_as_percent_of_their_mean_size": 0.9}, "PBEsol against r²SCAN": {"on_each_member's_sign": {"agree": 6, "disagree": 0}, "on_each_pair's_order": {"agree": 15, "disagree": 0}, "mean_difference": -0.688, "mean_absolute_difference_as_percent_of_the_mean_size": 5.8, "mean_absolute_difference_in_changes_between_members_as_percent_of_their_mean_size": 3.9}, "RPBE against r²SCAN": {"on_each_member's_sign": {"agree": 6, "disagree": 0}, "on_each_pair's_order": {"agree": 15, "disagree": 0}, "mean_difference": -2.66, "mean_absolute_difference_as_percent_of_the_mean_size": 22.5, "mean_absolute_difference_in_changes_between_members_as_percent_of_their_mean_size": 10.2}, "HSE06 against r²SCAN": {"on_each_member's_sign": {"agree": 6, "disagree": 0}, "on_each_pair's_order": {"agree": 15, "disagree": 0}, "mean_difference": -0.233, "mean_absolute_difference_as_percent_of_the_mean_size": 2.0, "mean_absolute_difference_in_changes_between_members_as_percent_of_their_mean_size": 5.3}}}]}